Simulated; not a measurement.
{"formula": "Bi4Si3O12", "space_group": "I-43d", "property": "the electronic and static permittivities, Born charges and optical vibrations at Γ", "method": {"name": "the dielectric response, starting from the crystal as relaxed in RPBE", "program": "our DFT code", "run_in": "RPBE", "as_run": ["Our DFT code calculated the response to a field and the vibrations at Γ by perturbation theory in RPBE, for the relaxed crystal."], "by_quantity": ["birefringence: RPBE, of the electrons alone, at long wavelengths; in size", "refractive index: RPBE, of the electrons alone, at long wavelengths"], "in_general": "Perturbation theory gives the electronic permittivity and, except in most magnets, the Born charges. Where it can't take the ground state's functional, another stands in. Harmonic vibrations give the ions' part. Against measurements, r²SCAN's electronic permittivity was typically 5% off (HSE06's 2%), at worst 31% high or 66% low, and the top frequency 3%. Across 120 crystals, r²SCAN's static permittivity was typically 4% off below 20, and 21% above. Our DFT code gives the electrons' response and force constants. A repeat uses VASP. Our own scripts take slopes where runs give only forces or Berry phases, impose symmetry and sum rules, find the modes, and apply Gonze and Lee's formulas."}, "notes": ["Our DFT code calculated the response to a field and the vibrations at Γ by perturbation theory in RPBE, for the relaxed crystal."], "structure": {"cell": {"a": 10.634}, "sites": [["Bi", "16c", 0.0903, 0.0903, 0.0903], ["Si", "12a", 0.375, 0, 0.25], ["O", "48e", 0.04, 0.1163, 0.6906]], "relaxed_in": "RPBE", "starting_structure": "a measured one from the Crystallography Open Database"}, "values": {"electronic_permittivity": 4.04, "static_permittivity": 15.9, "refractive_index": 2.009, "birefringence": 0, "lowest_optical_vibration_at_Γ_in_cm⁻¹": 46, "highest_vibration_at_Γ_without_the_longitudinal_shift_in_cm⁻¹": 928, "highest_vibration_at_Γ_with_the_longitudinal_shift_in_cm⁻¹": 929}, "notes_on_the_results": {"notes": ["Electronic permittivity ε∞, with the ions held: 4.04. Well below the gap and above the vibrations, the mean gives a refractive index of 2.009.", "Born charges in e, as means over directions: Bi +4.10 (principal values +3.30, +4.50 and +4.50), Si +3.69, O −2.29 (principal values −3.59, −2.21 and −1.07).", "Static permittivity, with the ions free and the cell held: 15.9. Of the 11.9 that the ions add to the mean, 6.02 comes from the vibration at 151 cm⁻¹ (kinetic energy 67% O, 18% Si and 15% Bi), 1.37 from that at 54 cm⁻¹ (87% Bi) and 1.06 from that at 137 cm⁻¹ (71% O, 17% Si and 11% Bi). The polar vibrations' mean frequency, weighted by what each adds and taken over inverse squares, is 119 cm⁻¹.", "Optical vibrations at Γ, without the longitudinal shift, run from 46 to 928 cm⁻¹, and number 111. The lowest one's kinetic energy is 85% Bi and 13% O, and the highest one's 61% O and 39% Si. With the field that a long polar wave brings, the highest frequency in any direction is 929 cm⁻¹."]}, "run_times": {"this_calculation": ["Our DFT code, RPBE DFPT Γ-point phonons, permittivity and Born charges with their ground state (38 atoms, 3×3×3 k-mesh): 8.3 min on 16 vCPUs (Intel Xeon)."]}}